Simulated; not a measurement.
{"formula": "CaTiO3", "space_group": "P2_1/c", "property": "Bader charges", "method": {"name": "r²SCAN, with Bader's analysis of the density", "program": "our DFT code", "known_error": "In our tests on over 100 crystals, our DFT code's and VASP's mean charges of an element differed by 0.01 e in the median, and by about 0.3 e at most, in perchlorates, where our DFT code's match a calculation with all the electrons."}, "notes": ["A Bader charge is not an oxidation state: in a salt it's usually smaller, and in an alloy it also counts how the atoms share the space.", "Our own script averages the atoms' charges, and gives any maximum of the density on a bond between two like atoms of a non-metal or metalloid to those atoms.", "The remaining notes are on the crystal's structure and ground state.", "In a wide-gap oxide of Ti, V, Nb, Ta, Mo or W, the gap in r²SCAN is typically 0 to 15% below the measured edge of absorption, by our tests."], "structure": {"cell": {"a": 6.336, "b": 6.02, "c": 7.877, "beta": 121.11}, "sites": [["Ca", "4e", 0.0985, 0.0967, 0.3451], ["Ti", "4e", 0.4033, 0.6272, 0.6082], ["O", "4e", 0.1033, 0.7375, 0.9935], ["O", "4e", 0.2871, 0.0679, 0.89], ["O", "4e", 0.443, 0.0525, 0.305]], "relaxed_in": "r²SCAN", "starting_structure": "a calculated one from the Open Quantum Materials Database"}, "values": {"mean_charges_e": {"Ca": 1.6, "Ti": 2.26, "O": -1.29}, "mean_basin_volumes_Å3": {"Ca": 11.9, "Ti": 7.8, "O": 14.9}}, "ground_state": {"method": "r²SCAN", "program": "our DFT code", "energy_above_hull_meV_per_atom": 93, "magnetic_order": "none"}, "notes_on_the_results": {"notes": ["The remaining notes are on the crystal's structure and ground state.", "The crystal lies 93 meV per atom above another structure of this formula, a measured one (COD 1567488) in space group Pnma."]}, "run_times": {"this_property": ["Our DFT code, r²SCAN single point with Bader charges (20 atoms, 144 k-points): 12 s on 16 vCPUs (AMD EPYC)."]}}